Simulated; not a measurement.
{"formula": "KPaN2", "space_group": "R-3m", "property": "spin–orbit splittings at the band edges", "method": {"name": "r²SCAN with spin–orbit coupling", "program": "dft", "known_error": "In our tests on 11 semiconductors with no atom heavier than tellurium, r²SCAN's split-off energies were typically 5% under the measured ones (in Carrier and Wei, arXiv:cond-mat/0403409), while its gaps are usually too narrow, and its spin splittings have had only one test against measurement (Sakano et al., arXiv:1205.3005)."}, "notes": ["The bands, and so the gap, were made self-consistent with spin–orbit coupling, with no atom moved.", "The crystal has an inversion, which with time reversal keeps every level twofold, so no band's spins are split.", "Coordinates of k are in the reciprocal axes of the conventional cell.", "The remaining notes are on the crystal's structure and ground state.", "Few compounds of Pa have been made, so a missing competing phase is likelier than usual.", "The gap in r²SCAN is typically 20 to 30% too narrow, by our tests.", "With spin–orbit coupling a gap in r²SCAN is usually too narrow, so it needn't be nearer the real one than the gap without."], "structure": {"cell": {"a": 3.598, "c": 19.159}, "sites": [["K", "3a", 0, 0, 0], ["Pa", "3b", 0, 0, 0.5], ["N", "6c", 0, 0, 0.2204]], "relaxed_in": "r²SCAN", "starting_structure": "a calculated one from the Alexandria database"}, "values": {"r²SCAN_gap_without_the_coupling_eV": 2.13, "r²SCAN_gap_with_the_coupling_eV": 1.8, "valence_top_at": "zone-boundary point k = (0, 0.5, 1)", "conduction_bottom_at": "zone-boundary point k = (0, 0, 1.5)", "valence_spin_splitting_meV": 0, "valence_spin_splitting_coefficient_α_eV_Å": 0, "conduction_spin_splitting_meV": 0, "conduction_spin_splitting_coefficient_α_eV_Å": 0}, "ground_state": {"method": "r²SCAN", "program": "dft", "energy_above_hull_meV_per_atom": 0, "magnetic_order": "none"}, "notes_on_the_results": {"notes": ["Without the coupling, neither edge is a threefold level that lies clear of the other bands, so no split-off energy is given."]}, "run_times": {"this_property": ["r²SCAN+SOC single point with band energies (4 atoms, 196 k-points, with a search for the band edges over many further k-points): 9 s on 4 vCPUs (Intel Xeon)."]}}